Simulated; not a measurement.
{"capacitor": "A film of wurtzite GaN (0001), 8 cation planes thick, at the polar bulk's lattice, between Pd(111) electrodes", "model": "It's a periodic stack at 0 K, which starts as one domain with abrupt, coherent interfaces, though the search may move their outermost anions. One slab of the electrode joins the film's top to the next image's bottom, which shorts the capacitor. The cell's area is 26.3 Å², each plane has 3 of the film's cations, and the electrodes are strained onto it. Unless a change is named, the film starts stoichiometric, in whole bilayers. Polarisation is counted from the flat, layered form's, so it points to the metal-polar face.", "method": "Plane-wave PAW DFT in VASP 6.6.1 at 520 eV, with 6 irreducible k-points, Gaussian smearing of 0.15 eV and no spin. For each face the learned potential PET-MAD proposed structures, from a basin-hopping search of the registry and the outermost atoms' places, at one orientation of the electrode. Where it found several low ones, they were ranked by three DFT steps each, in a film of 6 cation planes whose middle was held as in the bulk. The whole stack's atoms and its third cell vector were then relaxed in r²SCAN+rVV10, with PET-MAD proposing the steps. Every other method is a single point on that structure. A barrier is the distance from the Fermi level to the film's band edge, extrapolated to its outermost cations along the straight line of the electrostatic potential at its middle's atoms, whose slope is the field. In a polar (001) fluorite that line is fitted with a tail from each face, which falls to 31% a plane, so its field is the one that the middle would have without the faces' distortions. r²SCAN+rVV10's edges are those of a crystal that repeats the film's middle, on a Γ-centred mesh and without spin–orbit coupling. Each other method's edges are those, moved by its difference from r²SCAN+rVV10 in the bulk. r²SCAN+rVV10, PBEsol, LDA and RPBE, whose gaps are too small, are each self-consistent in the whole stack. The values with HSE06's edges keep r²SCAN+rVV10's potential and Fermi level in the stack. The polarisation is the Berry phase of the crystal that repeats the middle, and the displacement field adds the electrons' response to the film's field, by PBEsol's optical permittivity. A layer's offset is null where it lacks a fifth or more of the bulk's anions. A contact is a pair within 1.2 times the sum of its covalent radii, and isn't a bond where anions lie between two metals.", "known_errors": "These ideal interfaces miss our marks against measured ones, which are rough, oxidised and full of defects. Our 52 barriers with HSE06's edges are a mean of 0.6 eV (28%) off, counting three that we couldn't calculate as wholly wrong, and their changes between electrodes 0.47 eV (94%), with 71% of signs right. In GaN the Fermi level always came out too near the valence band, by up to 1.2 eV. In our own tests, HSE06 in the whole stack differed from its edges alone by a mean of 0.15 eV, and by up to 0.7 (25%). An electrode twice as thick moved two stacks' barriers by up to 0.07 eV (3%), and Quantum ESPRESSO matched VASP's PBEsol barriers to a mean of 0.01 eV (under 1%). The barriers' changes on switching also miss our mark. Eight are a mean of 0.7 eV (130%) from measured ones, which is worse than guessing no change. SrRuO₃'s screening length on BaTiO₃ is 2.1 and 3.4 times two measured ones. An electrode twice as thick moved two stacks' changes by 0.05 eV (14 and 10%). Faces of nearly the same energy can have very different barriers, and the search can miss a lower one. Between HfO₂, Hf₀.₅Zr₀.₅O₂ and ZrO₂ on one electrode, beyond the usual shift between those films, 30% of the barriers differed by over 0.25 eV (14% of their mean), and the worst by 2.5 eV, which can reverse the change on switching. So such a difference may come from the face that was found, and not from the film or electrode.", "numerical_checks": "The relaxation took 4 DFT points, and left a largest force of 0.026 eV/Å. A single point with spin ended with moments of up to 0.39 µB, on Pd, and an energy 0.094 eV a cell lower. A finer k-mesh moves PBEsol's barriers by up to 0.041 eV (2.2% of its gap), and the voltage across the film from -0.215 to -0.182 V (by 15%). Spin moves r²SCAN+rVV10's barriers by up to 0.005 eV (0.2% of its gap), and the voltage across the film from -0.217 to -0.220 V (by 2%).", "the_film's_bulk": {"lattice": "stress-free", "atoms_in_its_cell": 4, "that_cell's_r²SCAN+rVV10_edges_A": [3.181, 3.181, 5.181], "angles_deg": [90.0, 90.0, 120.0], "gaps_eV": {"r²SCAN+rVV10": 2.32, "PBEsol": 1.91, "LDA": 1.96, "RPBE": 2.01, "TASK": 3.0, "HSE06": 3.25}, "the_polar_phase's_r²SCAN+rVV10_polarisation_across_the_film_uC_per_cm2": 133.9, "its_PBEsol_optical_permittivity": 5.9}, "the_electrodes": {"crystal": "fcc Pd", "face": "Pd(111)", "r²SCAN+rVV10_bulk_a_b_c_A": [3.899, 3.899, 3.899], "principal_strains_to_fit_the_film_percent": [-0.1, -0.1], "atomic_planes": 5, "atoms_in_its_first_plane": {"Pd": 4}}, "on_switching": {"about": "The downward state is the upward one inverted. Each polarity has its own lowest interfaces, so these include any change in their bonding or registry, which a real electrode may not follow. The effective screening length is ε₀ times the barrier's change over the displacement field's, and is negative where that bonding outweighs the imperfect screening.", "either_electrode": {"electron_barrier_with_the_polarisation_pointing_away_less_towards_it_eV": {"r²SCAN+rVV10": 0.22, "PBEsol": 0.21, "LDA": 0.23, "RPBE": 0.22, "the_methods_agree_in_sign": "yes", "PBEsol_on_a_finer_k-mesh": 0.18, "r²SCAN+rVV10_with_spin": 0.22}, "r²SCAN+rVV10_effective_screening_length_A": 0.007}}, "polarised_upwards": {"outcome": "It stays polar, with 100% of the bulk's polarisation across its middle.", "between_the_outermost_cation_planes_A": 18.18, "barriers_at_the_bottom_and_top_eV": {"HSE06's edges on r²SCAN+rVV10's line-up": {"for_electrons": [1.89, 1.67], "for_holes": [1.37, 1.59]}, "r²SCAN+rVV10": {"for_electrons": [1.52, 1.3], "for_holes": [0.81, 1.03]}, "PBEsol": {"for_electrons": [1.25, 1.03], "for_holes": [0.67, 0.89]}, "LDA": {"for_electrons": [1.31, 1.09], "for_holes": [0.66, 0.89]}, "RPBE": {"for_electrons": [1.31, 1.09], "for_holes": [0.72, 0.94]}, "PBEsol_on_a_finer_k-mesh": {"for_electrons": [1.26, 1.07], "for_holes": [0.66, 0.84]}, "r²SCAN+rVV10_with_spin": {"for_electrons": [1.52, 1.3], "for_holes": [0.81, 1.03]}}, "upward_field_in_the_film_MV_per_cm": {"r²SCAN+rVV10": -1.2, "PBEsol": -1.2, "LDA": -1.2, "RPBE": -1.2}, "r²SCAN+rVV10_in_the_middle": {"upward_polarisation_of_its_structure_at_no_field_uC_per_cm2": 133.3, "upward_displacement_field_uC_per_cm2": 132.7, "strain_across_the_film_percent": -0.1}, "r²SCAN+rVV10_cation_planes_from_the_bottom": {"height_A": [0.0, 2.6, 5.18, 7.77, 10.36, 12.95, 15.54, 18.18], "cations'_offset_above_their_layer's_anions_A": [0.59, 0.63, 0.63, 0.63, 0.63, 0.64, 0.64, 0.69], "that_offset_in_the_bulk_A": [0.64, 0.64, 0.64, 0.64, 0.64, 0.64, 0.64, 0.64], "states_at_the_Fermi_level_per_eV_and_cation": [0.039, 0.006, 0.0011, 0.00029, 0.00059, 0.003, 0.017, 0.033], "cations'_mean_Bader_charge_e": [1.61, 1.62, 1.62, 1.62, 1.62, 1.62, 1.61, 1.4]}, "r²SCAN+rVV10_interfaces": {"bottom": {"outermost_cations_to_the_electrode's_first_plane_A": 2.62, "that_plane's_buckling_A": 0.22, "outermost_non-metals'_heights_beyond_those_cations_A": {"N": [0.59, 0.59, 0.59]}, "contacts_from_the_film_to_the_electrode": [{"pair": "N–Pd", "per_nm2": 11.4, "shortest_and_mean_A": [2.11, 2.11]}, {"pair": "Ga–Pd", "per_nm2": 26.6, "shortest_and_mean_A": [2.7, 3.0]}], "Bader_charge_of_the_electrode's_nearer_half_e_per_nm2": 1.95, "outermost_non-metals'_mean_Bader_charges_e": {"N": -1.4}, "search": "PET-MAD relaxed 192 structures, and DFT tried 2. In J/m² over the chosen one they had 0.00, 0.01 in r²SCAN+rVV10, roughly, and 0.00, 0.04 on PET-MAD."}, "top": {"outermost_cations_to_the_electrode's_first_plane_A": 2.24, "that_plane's_buckling_A": 0.12, "outermost_non-metals'_heights_beyond_those_cations_A": {"N": [-0.69, -0.69, -0.69]}, "contacts_from_the_film_to_the_electrode": [{"pair": "Ga–Pd", "per_nm2": 26.6, "shortest_and_mean_A": [2.42, 2.65]}], "Bader_charge_of_the_electrode's_nearer_half_e_per_nm2": -2.81, "outermost_non-metals'_mean_Bader_charges_e": {"N": -1.55}, "search": "PET-MAD relaxed 192 structures, and DFT tried 3. In J/m² over the chosen one they had 0.03, 0.00, 0.02 in r²SCAN+rVV10, roughly, and -0.01, 0.00, 0.02 on PET-MAD."}}, "r²SCAN+rVV10_structure": {"formula": "N24Ga24Pd20", "cell_A": [[0.0, 5.51, 0.0], [-4.772, 2.755, 0.0], [-1.732, 0.96, 32.087]], "atoms_x_y_z_A": "Pd -2.43 6.89 -4.89; Pd -2.36 4.17 -4.88; Pd -4.76 5.48 -4.88; Pd -4.77 2.76 -4.86; Pd -1.61 2.75 -2.78; Pd -4.12 6.83 -2.56; Pd -3.89 4.07 -2.56; Pd -1.62 5.64 -2.56; N -1.62 6.39 -0.59; N -3.25 3.70 -0.59; N -4.76 6.46 -0.59; Ga -1.62 2.76 -0.08; Ga -0.03 5.52 0.04; Ga -3.21 5.52 0.04; N -1.62 2.77 1.91; N -0.03 5.52 1.99; N -3.21 5.52 1.99; Ga -1.62 0.94 2.60; Ga -3.20 3.68 2.60; Ga -0.04 3.68 2.60; N -1.62 6.44 4.55; N -3.21 3.68 4.55; N -0.04 3.68 4.55; Ga -0.03 5.52 5.18; Ga -3.21 5.52 5.18; Ga -1.62 2.77 5.19; N -0.04 5.52 7.13; N -3.22 5.52 7.13; N -1.63 2.76 7.14; Ga -1.63 6.44 7.77; Ga -3.22 3.68 7.77; Ga -0.03 3.68 7.77; N -1.62 6.43 9.72; N -3.22 3.68 9.73; N -0.03 3.68 9.73; Ga -0.03 5.52 10.36; Ga -1.62 2.76 10.36; Ga -3.21 5.52 10.36; N -0.04 5.51 12.31; N -1.62 2.76 12.31; N -3.21 5.51 12.31; Ga -3.22 3.68 12.95; Ga -0.03 3.68 12.95; Ga -1.62 6.43 12.96; N -3.22 3.68 14.90; N -0.04 3.68 14.90; N -1.63 6.43 14.92; Ga -0.03 5.51 15.54; Ga -1.63 2.77 15.54; Ga -3.23 5.51 15.54; N -1.64 2.77 17.49; N -3.24 5.51 17.49; N -0.03 5.51 17.50; Ga -1.63 6.43 18.09; Ga -3.23 3.68 18.23; Ga -0.05 3.68 18.23; Pd -4.07 5.09 20.39; Pd -4.05 7.84 20.39; Pd -1.67 3.73 20.40; Pd -1.68 6.47 20.51; Pd -3.28 3.71 22.68; Pd -0.89 5.08 22.72; Pd -3.30 6.47 22.72; Pd -0.89 2.35 22.72; Pd -0.12 0.96 24.96; Pd -2.51 2.33 24.96; Pd -2.50 5.09 24.96; Pd -0.12 3.71 24.98"}}, "run_times": ["r²SCAN+rVV10 relaxation of the film's bulk crystal in VASP (4 atoms): 376 s on 32 vCPUs (AMD EPYC).", "r²SCAN+rVV10, PBEsol, LDA, RPBE, TASK band edges of the film's bulk crystal in VASP (4 atoms): 32 s on 32 vCPUs (AMD EPYC).", "HSE06 band edges of the film's bulk crystal in VASP (4 atoms): 191 s on 32 vCPUs (AMD EPYC).", "r²SCAN+rVV10 Berry phases and PBEsol optical permittivity of the film's bulk crystal in VASP (4 atoms): 230 s on 32 vCPUs (AMD EPYC).", "r²SCAN+rVV10 relaxation of an electrode's bulk crystal in VASP (4 atoms): 240 s on 16 vCPUs (AMD EPYC).", "search for an interface's structure with the learned potential PET-MAD, 2 runs (44 atoms): 252 to 301 s each on 32 vCPUs (AMD EPYC).", "first relaxation of a capacitor with the learned potential PET-MAD, 5 runs (56 to 68 atoms): 14 to 19 s each on 8 vCPUs (AMD EPYC, Intel Xeon).", "r²SCAN+rVV10 relaxation of a capacitor in VASP, with steps from PET-MAD, 5 runs (56 to 68 atoms): 995 to 17,452 s each on 32 vCPUs (AMD EPYC, Intel Xeon).", "r²SCAN+rVV10 single point of a capacitor in VASP, with Bader charges by critic2 (68 atoms): 621 s on 32 vCPUs (AMD EPYC).", "PBEsol, LDA, RPBE single points of a capacitor in VASP (68 atoms): 759 s on 32 vCPUs (AMD EPYC).", "PBEsol single point of a capacitor in VASP (68 atoms): 410 s on 32 vCPUs (AMD EPYC).", "r²SCAN+rVV10 single point of a capacitor with spin in VASP (68 atoms): 1,198 s on 32 vCPUs (AMD EPYC).", "single points of a capacitor in VASP, with no result: 1,191 s on 32 vCPUs (AMD EPYC).", "r²SCAN+rVV10 band edges and Berry phase of a crystal that repeats the film's middle in VASP (4 atoms): 39 s on 32 vCPUs (Intel Xeon)."]}